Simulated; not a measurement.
{"formula": "Ru", "space_group": "P6_3/mmc", "property": "relaxed structure and ground state", "method": {"name": "AM05", "program": "VASP 6.6.1", "in_general": "The crystal is relaxed with density functional theory in VASP, a plane-wave PAW code, using AM05, a GGA functional, with spin. DFT starts from a learned potential's guess (PET-MAD or PET-OMat) where that lies near the starting structure, and from the starting structure too where the guess goes far. A few collinear magnetic orders are tried wherever a moment survives, and the relaxation keeps the starting symmetry unless such an order lowers it. All this is at 0 K, for perfectly ordered crystals, without zero-point energy, spin–orbit coupling, a Hubbard U or long-range dispersion forces. VASP gives the energies, forces and stresses, and our own optimiser moves the atoms and the cell, with the stress corrected for the finite cutoff."}, "values": {"volume_Å3_per_atom": 13.24, "density_g_per_cm3": 12.68, "formation_energy_eV_per_atom": 0.0, "band_gap_eV": 0.0, "magnetic_order": "none"}, "structure": {"cell": {"a": 2.686, "c": 4.239}, "sites": [["Ru", "2c", "1/3", "2/3", 0.25]], "relaxed_in": "AM05", "starting_structure": "a measured one from the Crystallography Open Database", "before_relaxation": {"space_group": "P6_3/mmc", "cell": {"a": 2.706, "c": 4.282}, "sites": [["Ru", "2c", "1/3", "2/3", 0.25]]}}, "measured": ["Measured at an unlisted temperature: a = 2.706 Å and c = 4.282 Å (Zapiski Vserossijskogo Mineralogicheskogo Obshchestva 127, 41, 1998; COD 9017842). The relaxed volume is 2.5% smaller."], "notes_on_the_results": {"notes": ["Relaxed Ru: space group P6_3/mmc, 2 atoms in the primitive cell, 13.24 Å³ per atom, 12.68 g/cm³", "Neighbours: Ru has 12 Ru (6 at 2.63 and 6 at 2.69 Å) [anticuboctahedron].", "Formation energy: 0.000 eV per atom, from hcp Ru (space group P6_3/mmc).", "Magnetism: no moments. No lower state came from starting with parallel or opposed spins.", "Band gap (AM05): none, so it is a metal. The density of states at the Fermi level, averaged over about 0.1 eV, is 0.77 per eV per atom."]}, "run_times": {"this_calculation": ["VASP, AM05 single point, 6 runs (light settings): from 9 s (2 atoms, 1,764 k-points) to 54 s (4 atoms, 882 k-points, spin-polarised) on 16 vCPUs (AMD EPYC), summing to 2.7 min.", "The learned potential PET-OMat, finite-difference Hessian to precondition DFT's relaxation, 2 runs (2 atoms): 9 to 11 s each on 4 vCPUs (AMD EPYC).", "VASP, AM05 relaxation, 2 runs (2 atoms, 3 steps): 45 s (2,250 k-points) and 51 s (5,200 k-points) on 16 vCPUs (AMD EPYC).", "VASP, AM05 single point with band energies (2 atoms, 2,025 k-points, bands at 326 k-points): 19 s on 16 vCPUs (AMD EPYC).", "Together these used 75 vCPU-minutes."]}}